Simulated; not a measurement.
{"formula": "GdCuI", "space_group": "C2/m", "property": "magnetic ground state among collinear orders", "method": {"name": "r²SCAN+rVV10", "program": "dft", "known_error": "On compounds whose moments are Gd's in our tests, it told rightly whether a magnet has a net moment or is an antiferromagnet in 74 of 88, and gave a net moment to 14 of the 68 antiferromagnets. Its competing phases and elements may have used any of our builds. Put on one zero, their energies agreed within 0.13 meV per atom in nine of ten, but about one magnetic run in fifty ended in another state."}, "notes": ["The moments are spins alone, and a site's is that within a sphere whose radius is about 0.4 of its atom's shortest bond.", "The values with spin–orbit coupling rest on a further run, with no atom moved and the spins started along c. All the others leave it out.", "Without a U, r²SCAN+rVV10 can turn an insulating oxide or halide with moments into a metal."], "caution": "Some of these results are doubtful; see the notes after them.", "values": {"magnetic_order": "antiferromagnetic", "kind_of_order_is_decided_in_this_method": true, "net_moment_μB_per_formula_unit": 0.0, "site_moments_μB": {"Gd": [7.11, -7.11]}, "with_spin_orbit": {"sizes_of_spin_moments_μB": {"Gd": 7.08}}, "without_it_on_the_same_k_points": {"sizes_of_spin_moments_μB": {"Gd": 7.11}}, "list_of_orders": [{"order": "spins opposed in none of the Gd–Gd pairs at 3.67 Å, none at 4.13 Å, none at 7.16 Å and all at 7.68 Å", "energy_meV_per_magnetic_atom": -0.2}, {"order": "parallel spins", "energy_meV_per_magnetic_atom": 0}, {"order": "the ground state's order (spins opposed in all of the Gd–Gd pairs at 3.67 Å, 2/3 at 4.13 Å, 1/3 at 7.16 Å and none at 7.68 Å)", "energy_meV_per_magnetic_atom": 1.7}, {"order": "spins opposed in none of the Gd–Gd pairs at 3.67 Å, 1/3 at 4.13 Å, 2/3 at 7.16 Å and none at 7.68 Å", "energy_meV_per_magnetic_atom": 9.3}]}, "structure": {"cell": {"a": 7.207, "b": 4.112, "c": 11.324, "beta": 91.67}, "sites": [["Gd", "4i", 0.0195, 0, 0.3386], ["Cu", "4i", 0.3354, 0, 0.5018], ["I", "4i", 0.3415, 0, 0.1524]], "relaxed_in": "r²SCAN+rVV10", "starting_structure": "a calculated one from the Alexandria database"}, "ground_state": {"method": "r²SCAN+rVV10", "program": "dft", "energy_above_hull_meV_per_atom": 10}, "notes_on_the_results": {"notes": ["By their coarse meshes of k-points, the list's energies can be several meV off.", "The crystal's relaxation began in space group P-3m1 with 6 atoms in the primitive cell, and didn't keep that symmetry.", "Spins are opposed in all of the Gd–Gd pairs at 3.67 Å and in all at 4.11 Å.", "This is the lowest state found from 12 collinear starts. The list's distances and energies, per Gd, are from rougher runs with fewer k-points, on the structure relaxed from parallel spins. With the two compared states relaxed and with the full k-points, this state lies 12.2 meV per Gd below parallel spins. The order that is lowest in the list ends 12.3 meV per Gd above this one. The list leaves out further states, from +12.0 up.", "This order ends lower than in the list, after a relaxation that strains the crystal by up to 1.8% and shifts atoms by up to 0.14 Å.", "r²SCAN+rVV10 can choose the wrong magnetic order in a metal."]}}